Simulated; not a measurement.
{"formula": "TiV3Zn2C2", "space_group": "P3m1", "property": "Bader charges", "method": {"name": "r²SCAN, with Bader's analysis of the density", "program": "our DFT code", "known_error": "In our tests on over 100 crystals, our DFT code's and VASP's mean charges of an element differed by 0.01 e in the median, and by about 0.3 e at most, in perchlorates, where our DFT code's match a calculation with all the electrons."}, "notes": ["Sites are numbered by element in the order of the structure's list, and are given only where an element's atoms differ by 0.05 e or more.", "A Bader charge is not an oxidation state: in a salt it's usually smaller, and in an alloy it also counts how the atoms share the space.", "Our own script averages the atoms' charges, and gives any maximum of the density on a bond between two like atoms of a non-metal or metalloid to those atoms.", "Electrons between the atoms, as in an electride, count as an atom's unless the density has a maximum there."], "values": {"mean_charges_e": {"Ti": 1.43, "V": 1.21, "Zn": -0.64, "C": -1.89}, "charges_of_unlike_sites_e": {"Zn1": -0.56, "Zn2": -0.72, "C1": -1.85, "C2": -1.93}, "mean_basin_volumes_Å3": {"Ti": 9.8, "V": 9.9, "Zn": 18.1, "C": 11.1}}, "structure": {"cell": {"a": 2.935, "c": 13.126}, "sites": [["Ti", "1a", 0, 0, 0], ["V", "1a", 0, 0, 0.336], ["V", "1b", "1/3", "2/3", 0.5001], ["V", "1b", "1/3", "2/3", 0.8268], ["Zn", "1a", 0, 0, 0.6635], ["Zn", "1b", "1/3", "2/3", 0.1714], ["C", "1c", "2/3", "1/3", 0.4182], ["C", "1c", "2/3", "1/3", 0.908]], "relaxed_in": "r²SCAN", "starting_structure": "a calculated one, made by putting other elements into a structure from the Materials Project or the Crystallography Open Database and relaxing it with the learned potential PET-OMat"}, "ground_state": {"method": "r²SCAN", "program": "our DFT code", "energy_above_hull_meV_per_atom": 45, "magnetic_order": "none"}, "run_times": {"this_property": ["Our DFT code, r²SCAN single point with Bader charges (8 atoms, 972 k-points): 40 s on 4 vCPUs (AMD EPYC)."]}}